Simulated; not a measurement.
{"formula": "ICl", "space_group": "P2_1/c", "property": "effective masses", "method": {"name": "r²SCAN+rVV10 without spin–orbit coupling or phonons, as the bare bands' conductivity masses, averaged over each edge's carriers at 300 K", "program": "The DFT code and BoltzTraP2 26.3.1", "known_error": "We have no test on bands as narrow as its holes', whose masses depend strongly on the functional, and whose real carriers often hop as small polarons, while in our tests the electrons' masses of 12 semiconductors were 8% off HSE06's."}, "notes": ["A carrier's mass is the harmonic mean over directions.", "The distance to the next band is the least at one k-point, among the states within 0.1 eV of the edge.", "Spin–orbit coupling on its heavy atoms can change the masses markedly.", "Coordinates of k are in the reciprocal axes of the conventional cell.", "The remaining notes are on the crystal's structure and ground state.", "The gap of a halide in r²SCAN+rVV10 is typically 25 to 35% too narrow, by our tests."], "caution": "Some of these results are doubtful; see the notes after them.", "structure": {"cell": {"a": 8.884, "b": 8.109, "c": 7.385, "beta": 91.13}, "sites": [["I", "4e", 0.0254, 0.1176, 0.2571], ["I", "4e", 0.3116, 0.0218, 0.1151], ["Cl", "4e", 0.2347, 0.6942, 0.1214], ["Cl", "4e", 0.4015, 0.1979, 0.5963]], "relaxed_in": "r²SCAN+rVV10", "starting_structure": "a calculated one from the Materials Project"}, "values": {"electron_mass_mₑ": 0.77, "electron_masses_by_direction_mₑ": {"along b": 0.51, "at 18° from [10−1]": 0.52, "at 21° from the normal to the ab plane": 20}, "electron_density_of_states_mass_mₑ": 2.5, "effective_density_of_conduction_states_at_300_K_per_cm3": 1e+20, "conduction_bottom_at": "near k = (0.5, 0.43, 0)", "distance_to_the_next_conduction_band_eV": 0.0, "hole_mass_mₑ": 3.9, "hole_masses_by_direction_mₑ": {"along b": 2.4, "at 3° from a": 4.0, "at 3° from the normal to the ab plane": 9.1}, "hole_density_of_states_mass_mₑ": 5.8, "effective_density_of_valence_states_at_300_K_per_cm3": 3.5e+20, "valence_top_at": "Γ", "distance_to_the_next_valence_band_eV": 0.0}, "ground_state": {"method": "r²SCAN+rVV10", "program": "dft", "energy_above_hull_meV_per_atom": 0, "magnetic_order": "none"}, "notes_on_the_results": {"notes": ["HSE06 puts the valence top at zone-boundary point k = (0.5, 0, 0), so the holes' masses may differ from these.", "With spin–orbit coupling the valence top is at the zone-boundary point k = (0.5, 0, 0), so the holes' masses may differ from these."]}, "run_times": {"this_property": ["r²SCAN+rVV10 single point with band energies, 6 runs (16 atoms, 3×3×3 k-mesh): from 14 s (bands at 39 k-points) to 44 s (bands at 320 k-points) on 16 vCPUs (AMD EPYC), summing to 3.0 min.", "r²SCAN+rVV10 single point with band energies (16 atoms, 3×3×3 k-mesh, bands at 1 k-point): 17 s on 4 vCPUs (AMD EPYC).", "BoltzTraP2, band interpolation and Boltzmann transport (16 atoms, 10 bands, 784 irreducible k-points): 26 s on 4 vCPUs (Intel Xeon).", "Together these used 50 vCPU-minutes."]}}